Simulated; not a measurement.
{"formula": "TeO2", "space_group": "C2/c", "property": "point defect", "of": {"defect": "O vacancy"}, "method": {"name": "r²SCAN+rVV10 supercell at one k-point, searched from several starting structures in PBEsol, corrected for its size, and set against HSE06's band edges", "program": "VASP 6.6.1, with our DFT code for the band edges and the permittivity, and pydefect 0.10.1 for the correction", "known_error": "Seven anion vacancies' levels were 0.6 eV from measured ones on average; formation energies were 0.5 eV off for Schottky and Frenkel pairs, nearly all in halides, and a like calculation of neutral oxygen vacancies was 0.8 eV off."}, "notes": ["Charges from +2 to −2 were calculated, in a supercell of 48 atoms whose images lie 9.5 Å apart. There, at one mean-value k-point, away from Γ, VASP relaxed eleven defect structures with PBEsol, and then, with r²SCAN+rVV10, the best at each charge that the defect held. A relaxation stops, often at its first step in the second functional, once it is predicted to gain under 4 meV more in the first or 8 meV in the second, and that gain is counted. One that runs out of steps may have up to 50 meV left. The size correction (after Kumagai and Oba) uses a static permittivity of 5 to 21 by axis.", "The remaining notes are on the crystal's structure and ground state.", "The gap in r²SCAN+rVV10 is typically 20 to 30% too narrow, by our tests."], "caution": "Some of these results are doubtful; see the notes after them.", "structure": {"cell": {"a": 7.236, "b": 4.925, "c": 5.256, "beta": 101}, "sites": [["Te", "4e", 0, 0.1785, 0.25], ["O", "8f", 0.1559, 0.0791, 0.6155]], "relaxed_in": "r²SCAN+rVV10", "starting_structure": "a calculated one from the Alexandria database"}, "values": {"host_band_gap_eV": 3.77, "stable_charges": [2, 0, -2], "transition_levels": [{"charges": "+2/0", "above_valence_band_eV": 1.48, "below_conduction_band_eV": 2.29}, {"charges": "0/-2", "above_valence_band_eV": 3.01, "below_conduction_band_eV": 0.76}], "formation_energy_with_fermi_level_at_valence_band_top_eV": {"+2": -1.66, "+1": -0.05, "0": 1.31, "-1": 4.59, "-2": 7.32}, "formation_energy_with_fermi_level_in_mid_gap_eV": 1.31, "growth_for_these_energies": {"favours_the_defect": "most", "chemical_potentials_from_elements_at_0_K_eV": {"O": -1.67}, "in_equilibrium_with": ["elemental Te"]}, "opposite_growth": {"chemical_potentials_from_elements_at_0_K_eV": {"O": -1.1}, "in_equilibrium_with": ["O₂ gas at 1000 K and 1 bar"], "adds_to_formation_energy_eV": 0.56}, "capture_of_a_carrier": {"charge_before": 2, "captures": "electron", "zero_phonon_line_eV": 2.16, "relaxation_energy_eV": 1.08, "mean_phonon_energy_meV": 27, "huang_rhys_factor": 39.7, "classical_barrier_to_nonradiative_capture_eV": 0.27, "emission_peak_if_radiative_eV": 1.09, "emission_width_at_300_K_eV": 0.58}}, "ground_state": {"method": "r²SCAN+rVV10", "program": "our DFT code", "energy_above_hull_meV_per_atom": 11, "magnetic_order": "none"}, "notes_on_the_results": {"notes": ["Aligned by the mean electrostatic potential, HSE06's valence-band top lies 0.49 eV below r²SCAN+rVV10's, and its conduction-band bottom 0.29 eV above r²SCAN+rVV10's, whose gap is 2.99 eV with the supercell's settings. These values leave out spin–orbit coupling, which narrows the ground state's gap by 0.05 eV. Unless it is said below, a deep level stays put while those edges move, so its depth changes by that edge's shift.", "The level (+2/0) takes more than one electron at once (negative U), and there the charge +1 lies 0.12 eV higher. The level (0/−2) takes more than one electron at once (negative U), and there the charge −1 lies 0.27 eV higher.", "At a charge of +2, its 2 nearest Te (at first 1.92 to 2.09 Å away) move by 0.2 to 0.6 Å outwards. At a charge of 0, its 2 nearest Te (at first 1.92 to 2.09 Å away) move by up to 0.1 Å outwards and 0.3 Å inwards. At a charge of −2, its 2 nearest Te (at first 1.92 to 2.09 Å away) move by up to 0.5 Å outwards and 0.2 Å inwards.", "At a charge of +2 the defect can capture an electron from the conduction-band bottom, which frees 2.16 eV. The atoms then move, by 10.1 amu^½ Å in mass-weighted distance, and give 1.08 eV to phonons, so the emission peaks at 1.09 eV. Of that relaxation, 0.17 eV is the correction for the cell's size, mostly for the ions' polarisation beyond it. The motion and its forces are only those within the cell. By the forces that set off that motion, the phonons' mean energy is 27 meV, and so the Huang–Rhys factor is 40. That makes the band 0.40 eV wide at half its height in the cold, and 0.58 eV at 300 K. The two states' parabolas cross 0.27 eV up, which is the classical barrier to capture without light. Any error in HSE06's gap passes into these energies. This capture is at the level (+2/+1), 1.61 eV above the valence-band top and 2.16 eV below the conduction-band bottom. That isn't among the levels above, since the state at a charge of +1 misses being stable by 0.12 eV where it comes nearest. In that state, with one unpaired electron and 57% of the atoms' spin on one Te, its 2 nearest Te (at first 1.92 to 2.09 Å away) move by up to 0.4 Å outwards. Stiff modes rule the phonons' mean energy, so the Huang–Rhys factor is a lower bound. The electron is taken from its band's edge, though by this method it first traps itself in this crystal, by 0.29 eV, which would lower the zero-phonon line by as much. In our tests in GaN, this method's emission peaks were 0.15 to 0.9 eV too low.", "O₂ is taken as no richer than at 1000 K and 1 bar, and all else is at 0 K. With the Fermi level less than 0.83 eV above the valence-band top, or less than 0.11 eV below the conduction-band bottom, its energy is below zero, so it would form until it had pushed the Fermi level back.", "HSE06 often makes so wide a gap too narrow, by a few tenths of an eV or, in the widest, by over 2 eV, so levels may lie further from one edge or both than is given, and one just inside the true gap may be missed. The edges' error also passes into the formation energies of charged states, and of those with a shallow or localised carrier.", "The remaining notes are on the crystal's structure and ground state.", "The crystal lies 11 meV per atom above another structure of this formula, a measured one (COD 1530871) in space group P4_32_12, whose strongest bonds, judged by their lengths, form a three-dimensional network."]}, "run_times": {"this_property": ["Our DFT code, r²SCAN single point, 2 runs (6 atoms): 4 s (128 k-points) and 5 s (400 k-points) on 4 vCPUs (AMD EPYC).", "Our DFT code, r²SCAN single point with band energies, 3 runs (6 atoms, 128 k-points): from 5 s (bands at 58 k-points) to 10 s (bands at 180 k-points) on 4 vCPUs (AMD EPYC), summing to 20 s.", "Our DFT code, HSE06 single point with band energies (6 atoms, 75 k-points, bands at 4 k-points): 20 s on 16 vCPUs (AMD EPYC).", "Our DFT code, r²SCAN single point with band energies (6 atoms, 192 k-points, bands at 4 k-points): 8 s on 4 vCPUs (AMD EPYC).", "Our DFT code, r²SCAN DFPT Γ-point phonons, permittivity and Born charges with their ground state (6 atoms, 128 k-points, further k-points of its own for the field's response): 16 s on 16 vCPUs (AMD EPYC).", "pydefect, finite-size charge corrections, 15 runs: 2 to 3 s each on 4 vCPUs (AMD EPYC), summing to 40 s.", "Its runs, timed or not, include those on the perfect crystal, and any on an element, but not those behind its hull of competing phases."]}}